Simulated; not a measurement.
{"formula": "Ti3Ir5", "space_group": "Cmmm", "property": "Bader charges", "method": {"name": "r²SCAN, with Bader's analysis of the density", "program": "our DFT code", "known_error": "In our tests on over 100 crystals, our DFT code's and VASP's mean charges of an element differed by 0.01 e in the median, and by about 0.3 e at most, in perchlorates, where our DFT code's match a calculation with all the electrons."}, "notes": ["Sites are numbered by element in the order of the structure's list, and are given only where an element's atoms differ by 0.05 e or more.", "A Bader charge is not an oxidation state: in a salt it's usually smaller, and in an alloy it also counts how the atoms share the space.", "Our own script averages the atoms' charges, and gives any maximum of the density on a bond between two like atoms of a non-metal or metalloid to those atoms.", "Electrons between the atoms, as in an electride, count as an atom's unless the density has a maximum there.", "The values leave out spin–orbit coupling."], "structure": {"cell": {"a": 7.204, "b": 8.071, "c": 4.022}, "sites": [["Ti", "2a", 0, 0, 0], ["Ti", "4j", 0, 0.2854, 0.5], ["Ir", "2b", 0.5, 0, 0], ["Ir", "4e", 0.25, 0.25, 0], ["Ir", "4h", 0.2209, 0, 0.5]], "relaxed_in": "r²SCAN", "starting_structure": "a calculated one from the Alexandria database"}, "values": {"mean_charges_e": {"Ti": 1.6, "Ir": -0.96}, "charges_of_unlike_sites_e": {"Ir1": -0.62, "Ir2": -1.0, "Ir3": -1.1}, "mean_basin_volumes_Å3": {"Ti": 8.5, "Ir": 18.3}}, "ground_state": {"method": "r²SCAN", "program": "our DFT code", "energy_above_hull_meV_per_atom": 0, "magnetic_order": "none"}, "run_times": {"this_property": ["Our DFT code, r²SCAN single point with Bader charges (8 atoms, 792 k-points): 20 s on 4 vCPUs (AMD EPYC)."]}}